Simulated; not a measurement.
{"formula": "Mg6ZnMnO8", "space_group": "P4/mmm", "property": "relaxed structure and formation energy", "method": {"name": "r²SCAN+U (U = 1.7 eV on Mn)", "program": "dft", "known_error": "On oxides and halides with a U in our tests, it missed measured formation enthalpies by 0.03 eV per atom and volumes by 1% on average. Its competing phases and elements may have used one too. Put on one zero, their energies agreed within 0.13 meV per atom in nine of ten, but about one magnetic run in fifty ended in another state."}, "notes": ["A learned potential took the relaxation's first steps, and DFT finished it. No distortion of lower symmetry was looked for, except any that an order of spins or orbitals brings, so the crystal may be unstable against one.", "The hull is built from a list of measured and predicted phases of these elements, in the same method. Most of those were relaxed by a learned potential and then loosely by DFT, which in a few left the potential's cell as it was.", "The energies of the metals with a U, and of O₂, F₂ and Cl₂, each have a shift that is fitted to measured formation enthalpies.", "A label such as Mg1 counts that element's sites, in the structure's order.", "The formation energy is relative to hcp Mg, hcp Zn, Mn's fitted energy and O₂'s fitted energy.", "In our tests on oxides of divalent Mn or Ni, the gap in r²SCAN with a U was mostly too narrow, by up to 1.8 eV.", "r²SCAN+U can choose the wrong magnetic order, or give one to a crystal that really has none."], "structure": {"cell": {"a": 4.256, "c": 8.495}, "sites": [["Mg", "1a", 0, 0, 0], ["Mg", "1b", 0, 0, 0.5], ["Mg", "4i", 0, 0.5, 0.247], ["Zn", "1c", 0.5, 0.5, 0], ["Mn", "1d", 0.5, 0.5, 0.5], ["O", "2e", 0, 0.5, 0.5], ["O", "2f", 0, 0.5, 0], ["O", "2g", 0, 0, 0.2499], ["O", "2h", 0.5, 0.5, 0.2441]], "relaxed_in": "r²SCAN+U (U = 1.7 eV on Mn)", "before_relaxation": {"source": "a calculated one from the Materials Project", "space_group": "P4/mmm", "cell": {"a": 4.31, "c": 8.6}, "sites": [["Mg", "1a", 0, 0, 0], ["Mg", "1b", 0, 0, 0.5], ["Mg", "4i", 0, 0.5, 0.2478], ["Zn", "1c", 0.5, 0.5, 0], ["Mn", "1d", 0.5, 0.5, 0.5], ["O", "2e", 0, 0.5, 0.5], ["O", "2f", 0, 0.5, 0], ["O", "2g", 0, 0, 0.2504], ["O", "2h", 0.5, 0.5, 0.2454]]}}, "values": {"formation_energy_eV_per_atom": -2.719, "energy_above_hull_meV_per_atom": 26, "band_gap_eV": 2.5, "density_g_per_cm3": 4.25, "volume_Å3_per_atom": 9.62, "magnetic_order": "antiferromagnetic", "kind_of_order_is_decided_in_this_method": true, "net_moment_μB_per_formula_unit": 0.0, "dimensions_of_bonding": 3, "is_polar": false, "nearest_neighbours_Å": {"Zn–O": 2.07, "Mg–O": 2.1, "Mn–O": 2.13}, "neighbours": {"Mg1, Mg2 and Mg3": "6 O at 2.10 to 2.15 Å [MgO₆ octahedron]", "Zn": "6 O (2 at 2.07 and 4 at 2.13 Å) [ZnO₆ octahedron]", "Mn": "6 O (4 at 2.13 and 2 at 2.17 Å) [MnO₆ octahedron]", "O1": "4 Mg (2 at 2.13 and 2 at 2.15 Å) and 2 Mn at 2.13 Å", "O2": "4 Mg (2 at 2.10 and 2 at 2.13 Å) and 2 Zn at 2.13 Å", "O3": "6 Mg (2 at 2.12 and 4 at 2.13 Å)", "O4": "1 Zn at 2.07 Å, 4 Mg at 2.13 Å and 1 Mn at 2.17 Å"}, "shortest_distances_of_other_pairs_Å": {"Mg–Mg": 2.99, "Mg–Zn": 2.99, "Mg–Mn": 3.01}, "lowest_mixture_of_other_formulas": [{"formula": "MgO", "space_group": "Fm-3m", "share_of_atoms": 0.75, "formation_energy_eV_per_atom": -3.047, "structure_is_from": "the Materials Project"}, {"formula": "MnO", "space_group": "Fm-3m", "share_of_atoms": 0.125, "formation_energy_eV_per_atom": -1.97, "structure_is_from": "the Materials Project"}, {"formula": "ZnO", "space_group": "P6_3mc", "share_of_atoms": 0.125, "formation_energy_eV_per_atom": -1.71, "structure_is_from": "the Materials Project"}], "energy_above_that_mixture_meV_per_atom": 26}, "notes_on_the_results": {"notes": ["Through its 6 O, Mg1 shares edges with 8 Mg and 4 Zn, and corners with 6 Mg (Mg–O–Mg 180°). Through its 6 O, Mg2 shares edges with 8 Mg and 4 Mn, and corners with 6 Mg (Mg–O–Mg 180°). Through its 6 O, Mg3 shares edges with 8 Mg, 2 Zn and 2 Mn, and corners with 6 Mg (Mg–O–Mg 179 to 180°). Through its 6 O, Zn shares edges with 12 Mg, and corners with 4 Zn (Zn–O–Zn 180°) and 2 Mn. Through its 6 O, Mn shares edges with 12 Mg, and corners with 2 Zn and 4 Mn (Mn–O–Mn 180°).", "Occupations of the d shells' natural orbitals, out of 1 for each spin, with U = 1.7 eV on Mn: Mn, majority 1.00 × 3, 0.99 × 2 and minority 0.12, 0.11, 0.04 × 3.", "Whether the band gap is direct is left open, since the calculated cell, of 32 atoms, is nearly 16 copies of a smaller one, whose bands it folds together."]}, "run_times": {"relaxation_and_ground_state": ["r²SCAN+U single point, 9 runs (spin-polarised): from 10 s (16 atoms, 64 k-points) to 25 s (16 atoms, 288 k-points) on 4 vCPUs (AMD EPYC), summing to 2.4 min.", "r²SCAN+U single point (32 atoms, 108 k-points, spin-polarised): 11 s on 16 vCPUs (AMD EPYC).", "r²SCAN+U relaxation (16 atoms, 128 k-points, spin-polarised, 5 steps): 14 s on 16 vCPUs (AMD EPYC).", "r²SCAN+U single point with band energies, 2 runs (32 atoms, 108 k-points, spin-polarised): 20 s (bands at 47 k-points) and 22 s (bands at 64 k-points) on 16 vCPUs (AMD EPYC).", "Together these used 27 vCPU-minutes."]}}